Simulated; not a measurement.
{"step": "Co(Me-amd)2* → Co(CH3NC(CH3)NCH2)(Me-amd)* + H*", "abbreviations": {"Me-amd": "N,N'-dimethylacetamidinate, C4H9N2"}, "face": "CoAl(110)", "about": "Part of a network of reactions for the thermal atomic layer deposition of CoAl on itself. The slab was cut from the crystal at rev-vdW-DF2's lattice (a = 2.839 Å), and is 6.2 Å thick, with its lowest 50% of atoms held and Al and Co outermost. It's the face that NiAl and RhAl have lowest in rev-vdW-DF2, and its surface energy is 5% above that of CoAl's own lowest, (210), at the middle of the film's range of chemical potentials. In rev-vdW-DF2's tests of this slab with Cl, CO and an adatom, a finer k-mesh than the energies' moved an energy of adsorption by up to 0.02 eV (0.8%), a wider cell (where the site was the same) by 0.006 eV (0.3%), and more held layers by 0.04 eV (1.9%), where the percentages are of those energies' mean size. The clean slab has no moment in rev-vdW-DF2, but r²SCAN+rVV10 has a magnetic state that is 41 meV an atom lower, which isn't used.", "method": "Plane-wave PAW DFT in our DFT code. rev-vdW-DF2 made the structures and vibrations, from starts that learned potentials proposed, and r²SCAN+rVV10, optB88-vdW and RPBE are single points on those structures. optB88-vdW is close kin to rev-vdW-DF2, so their agreement shows little, and RPBE has no dispersion, so it binds large fragments too weakly. A star marks what is adsorbed. Each fragment is alone in its cell on a clean face, where a film that grows is crowded and rough. Energies are electronic, with no zero-point energy unless they say so. The slab is Al56Co56, with its lowest 56 atoms held, in a cell of 1.60 nm² by 25 Å, with a dipole correction. Its k-mesh is 2×2 shifted for structures and 2×2 shifted for energies, which are extrapolated from a Gaussian smearing of 0.2 eV. Each energy had a search for lower electronic states. rev-vdW-DF2's also tested for a magnet, and the other methods have spin only where it found one. Wavenumbers are with the slab held still, so by the reduced mass the stretch of a bond to one of its atoms is too low, by up to about half where that atom is much the lighter. Reactants and products are each at their lowest found, and apart, from runs that aren't among those timed here. For a metal complex that any cycle doses, a whole silane, H2, O2, O3 and N2O, that is only among the forms in which it lands from the gas. Free molecules and solids were relaxed in rev-vdW-DF2 too, in cells and meshes of their own, and each method has one cutoff for them and the slab. Atoms count as bonded within 1.22 times the sum of their covalent radii plus 0.1 Å, and hollows of different stacking aren't told apart.", "search": "The learned potential PET-MAD began 18 scans and 40 guesses with the bonds half made, and refined the lowest, which it also tried at 24 other places. Another learned potential climbed from 32 copies of the lowest tops. DFT tried 4 of the lowest paths, and a lower one may exist. Moves between sites and conformers are taken to be faster than the step. One calculator jumped between all these structures, which is the likely cause of any warning on its trajectory's energy.", "known_errors": ["Against 15 barriers of small molecules on Ru, Rh, Ir and NiAl, derived from measurements (three are those of functionals that match molecular beams, one of them RPBE), the mean absolute error was 0.41 eV (46% of the mean size) in rev-vdW-DF2, 0.50 (55%) in r²SCAN+rVV10, 0.35 (39%) in optB88-vdW and 0.16 (18%) in RPBE. On average rev-vdW-DF2 put the 7 from the gas 0.56 eV (77%) too low, the 5 splittings on the surface 0.29 eV (31%) too low and the 3 recombinations 0.28 eV (22%) too high. In rev-vdW-DF2, 29 differences between them of over 0.2 eV (0.87 on average) were 58% off, and 86% had the right sign. So rev-vdW-DF2 missed our pass mark (0.2 eV and 25%, with differences under 50% off and 85% right in sign). RPBE met it. Trends between faces are barely tested. No measured case had a halogen, a precursor or a large ligand, or was on Mo or a silicide.", "In all 26 whole reactions that were checked against tabulated enthalpies (of metal halides, carbonyls and RuO₄), all four methods put the way from the gaseous precursor to the film too far uphill, by a mean 1.6 to 1.9 eV a molecule (47% to 57% of the mean size). Their spread doesn't show this error, and how it's shared among the steps is unknown.", "A random 162 steps were searched again on PET-MAD alone, about three times as hard and from another seed. In rev-vdW-DF2 its top was over 0.1 eV lower (about 14% of a typical barrier) in 24, and that much higher in 11. Only 10 of the lower ones were converged saddles that lead to the products, and those were at most 0.5 eV lower.", "As a test of the program alone, VASP made r²SCAN+rVV10 single points on the same structures for 1099 steps of smaller fragments without spin. Its barriers differed from our DFT code's by a mean 0.004 eV (0.6% of their mean size), and by at most 0.03."], "outcome": "The top is a saddle that was converged on DFT's forces, with a negative curvature along its mode. DFT relaxations from its two sides gave the structures before and after it. Those could stop at 0.05 eV/Å, so either may be a shelf and no true minimum.", "top_above_the_reactants_eV": {"rev-vdW-DF2": 0.55, "r²SCAN+rVV10": 0.59, "optB88-vdW": 0.66, "RPBE": 0.64, "range": "0.11 eV, 18% of their mean size (0.11 eV without RPBE)"}, "top_above_the_free_molecule_eV": {"rev-vdW-DF2": -3.13, "r²SCAN+rVV10": -3.33, "optB88-vdW": -2.94, "RPBE": -0.06, "range": "3.27 eV, 138% of their mean size (0.39 eV without RPBE)", "signs": "agree"}, "reaction_energy_eV": {"rev-vdW-DF2": -0.3, "optB88-vdW": -0.21, "RPBE": -0.6, "signs": "agree"}, "rates": {"about": "By transition-state theory, at kT/h over the highest in free energy of the top and the two sides, with no tunnelling, diffusion or count of equivalent paths. Where two fragments meet, a constant is per site, and is to be multiplied by both coverages. The adsorbate's atoms vibrate harmonically on a rigid slab, with imaginary modes and those under 50 cm⁻¹ raised to that, which understates the entropy of what is loosely bound.", "°C": [200, 300, 400], "forward": {"rev-vdW-DF2_zero_point_change_to_the_top_eV": -0.16, "rev-vdW-DF2_prefactor_over_the_top_at_300_°C_per_s": "1.8e+12", "log10_rate_constant_per_s": {"rev-vdW-DF2": [8.0, 8.8, 9.3], "r²SCAN+rVV10": [7.6, 8.4, 9.1], "optB88-vdW": [6.9, 7.9, 8.6], "RPBE": [7.0, 8.0, 8.7], "range": [1.1, 0.9, 0.7], "range_without_RPBE": [1.1, 0.9, 0.7]}}, "backward": {"rev-vdW-DF2_zero_point_change_to_the_top_eV": 0.09, "rev-vdW-DF2_prefactor_over_the_top_at_300_°C_per_s": "6.7e+11", "log10_rate_constant_per_s": {"rev-vdW-DF2": [1.7, 3.5, 4.7], "r²SCAN+rVV10": [1.5, 3.3, 4.6], "optB88-vdW": [1.6, 3.4, 4.6], "RPBE": [-2.4, 0.1, 1.8], "range": [4.1, 3.4, 2.9], "range_without_RPBE": [0.2, 0.2, 0.1]}}, "from_the_gas": {"about": "Of an ideal gas that is trapped at every collision, and then either leaves or takes this step, on 15 sites a nm².", "collisions_per_site_and_s_at_10_Pa": [5300.0, 4800.0, 4500.0], "log10_chance_per_collision": {"rev-vdW-DF2": [0.0, 0.0, 0.0], "r²SCAN+rVV10": [0.0, 0.0, 0.0], "optB88-vdW": [0.0, 0.0, 0.0], "RPBE": [-10.6, -10.8, -10.8], "range": [10.6, 10.8, 10.8], "range_without_RPBE": [0.0, 0.0, 0.0]}}}, "in_rev-vdW-DF2": {"apart": {"Co(Me-amd)2*": "Co to 1 Al; N to 1 Co (×4)", "Co(CH3NC(CH3)NCH2)(Me-amd)*": "Co to 2 Al and 2 Co; C to 1 Al and 2 Co; H to 1 Co; N to 1 Al and 1 Co; N to 1 Al; N to 1 Co", "H*": "H to 2 Co"}, "along_the_path": {"before": {"eV_against_the_top_on_the_structures_mesh": -0.45, "parting_C17–H19_Å": 1.11, "bonded": "Co to 2 Al and 2 Co; N to 1 Al (×2); N to 1 Co (×2)"}, "top": {"eV_against_the_top_on_the_structures_mesh": 0.0, "parting_C17–H19_Å": 1.48, "bonded": "Co to 2 Al and 2 Co; N to 1 Al (×2); N to 1 Co (×2); C to 1 Co; H to 1 Co"}, "after": {"eV_against_the_top_on_the_structures_mesh": -0.89, "parting_C17–H19_Å": 2.62, "bonded": "Co to 2 Al and 2 Co; N to 1 Al (×2); N to 1 Co (×2); C to 1 Co; H to 1 Al and 2 Co"}}, "at_the_top": {"bonds_to_the_slab_Å": {"Co1–Co(s)": [2.54, 2.65], "Co1–Al(s)": [2.77, 2.82], "N6–Al(s)": [2.03], "N12–Co(s)": [2.0], "C17–Co(s)": [2.19], "H19–Co(s)": [1.51], "N21–Co(s)": [1.96], "N27–Al(s)": [2.06]}, "own_bonds_Å": {"Co1–N6": 1.98, "C2–N6": 1.47, "Co1–C7": 1.99, "N6–C7": 1.38, "C7–C8": 1.5, "Co1–N12": 1.92, "C7–N12": 1.39, "N12–C13": 1.48, "Co1–N21": 2.0, "C17–N21": 1.46, "Co1–C22": 1.99, "N21–C22": 1.39, "C22–C23": 1.5, "Co1–N27": 1.98, "C22–N27": 1.38, "N27–C28": 1.47}, "bader_charge_e": -1.17, "bader_charges_e": {"Co1": 0.59, "C2": 0.3, "N6": -1.25, "C7": 0.71, "C8": 0.03, "N12": -1.02, "C13": 0.3, "C17": 0.19, "N21": -1.1, "C22": 0.7, "C23": 0.03, "N27": -1.24, "C28": 0.31}, "work_function_eV": {"clean": 5.01, "with_it": 3.33}, "d_band_centre_of_the_bonded_atoms_when_clean_eV": -0.72, "largest_move_of_a_slab_atom_Å": 0.27, "wavenumbers_cm-1": "830i 65 90 93 99 102 117 136 165 170 177 181 200 224 229 242 253 260 290 299 339 349 354 359 392 403 406 445 468 480 509 512 518 534 581 587 735 752 789 918 921 993 997 1008 1012 1075 1081 1087 1089 1096 1109 1116 1126 1130 1215 1277 1290 1333 1336 1358 1361 1382 1392 1394 1405 1413 1416 1421 1426 1432 1436 1438 1443 1444 1452 1963 2896 2897 2905 2911 2927 2951 2963 2968 2974 2977 2981 2983 3010 3014 3017 3055 3057", "structure_Å": "Co1 0.00 0.00 2.01; C2 -1.16 2.65 2.92; H3 -0.56 3.35 2.33; H4 -2.13 3.14 3.10; H5 -0.66 2.43 3.88; N6 -1.36 1.43 2.12; C7 -1.81 0.32 2.79; C8 -2.56 0.38 4.09; H9 -3.51 -0.16 3.99; H10 -2.78 1.42 4.35; H11 -2.01 -0.07 4.93; N12 -1.73 -0.83 2.01; C13 -2.08 -2.06 2.75; H14 -1.51 -2.91 2.35; H15 -1.85 -1.97 3.82; H16 -3.15 -2.28 2.60; C17 2.57 1.97 1.99; H18 3.21 1.87 2.88; H19 3.87 2.18 1.32; H20 1.91 2.83 2.17; N21 1.83 0.74 1.72; C22 1.86 -0.31 2.64; C23 2.65 -0.27 3.91; H24 2.55 0.69 4.42; H25 2.32 -1.06 4.59; H26 3.72 -0.44 3.68; N27 1.33 -1.46 2.10; C28 1.23 -2.64 2.96; H29 0.69 -3.43 2.41; H30 2.24 -3.03 3.17; H31 0.72 -2.42 3.91; Al(s) -1.35 1.57 0.09; Al(s) 1.00 -1.73 0.08; Co(s) 1.14 0.82 -0.11; Co(s) -1.47 -0.97 0.03; Co(s) 3.25 2.39 -0.04"}}, "notes": ["Whatever has over nine atoms other than H is in a wider cell than the rest. Each energy is taken against its own cell's clean slab."], "doubts": ["Some of these results are doubtful; see the notes after them."], "notes_on_the_results": {"doubts": ["Co(CH3NC(CH3)NCH2)(Me-amd)* has a moment, but r²SCAN+rVV10 would make the whole slab a magnet. So that method ran without spin, and its energy includes rev-vdW-DF2's change with spin, of -0.13 eV.", "Each method takes the free molecule at its own lowest spin, with 1 unpaired electron in rev-vdW-DF2, but 3 in r²SCAN+rVV10. On the surface they all began from rev-vdW-DF2's spin, so one that favours another may bind it too weakly, by up to several tenths of an eV."]}, "run_times": ["a search for a fragment's poses with the learned potential PET-MAD (143 atoms): 2,549 s on 16 vCPUs (AMD EPYC).", "a search for a step's saddles with the learned potential PET-MAD (143 atoms): 2,193 s on 16 vCPUs (AMD EPYC).", "rev-vdW-DF2 search for a saddle and its ends in our DFT code, with the learned potential PET-MAD choosing the steps, 2 runs (143 atoms): 813 to 1,614 s each on 16 vCPUs (AMD EPYC).", "rev-vdW-DF2 relaxation of a slab in our DFT code (112 atoms): 90 s on 16 vCPUs (AMD EPYC).", "rev-vdW-DF2 single point on a slab in our DFT code, with a search for lower electronic states, 3 runs (112 to 143 atoms): 39 to 1,702 s each on 16 vCPUs (AMD EPYC).", "r²SCAN+rVV10 single point on a slab in our DFT code, with a search for lower electronic states, 2 runs (112 to 143 atoms): 178 to 229 s each on 16 vCPUs (AMD EPYC).", "optB88-vdW single point on a slab in our DFT code, with a search for lower electronic states, 2 runs (112 to 143 atoms): 55 to 59 s each on 16 vCPUs (AMD EPYC).", "RPBE single point on a slab in our DFT code, with a search for lower electronic states, 2 runs (112 to 143 atoms): 37 to 42 s each on 16 vCPUs (AMD EPYC).", "searches for saddles and their ends with a learned potential, and not DFT (143 atoms): 8 s on one shared H100.", "rev-vdW-DF2 force constants of an adsorbate by finite differences in our DFT code, 6 runs (143 atoms): 700 to 1,152 s each on 16 vCPUs (AMD EPYC, Intel Xeon)."]}